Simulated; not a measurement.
{"formula": "K2LaPuO4", "space_group": "P2/m", "property": "effective masses", "method": {"name": "r²SCAN without spin–orbit coupling or phonons, as the bare bands' conductivity masses, averaged over each edge's carriers at 300 K", "program": "The DFT code and BoltzTraP2 26.3.1"}, "notes": ["A carrier's mass is the harmonic mean over directions.", "The distance to the next band is the least at one k-point, among the states within 0.1 eV of the edge.", "The moments are held in their order, which a real crystal may have lost at 300 K. Another order, even of nearly the same energy, can halve or double a heavy mass.", "Values are capped at 50 mₑ. A heavier mass is only rough, and the interpolation's noise can make it far too light.", "In reality an actinide's 5f bands are much changed by spin–orbit coupling and by correlation, which are left out, so the figures for any edge that is made of them are only a rough guide.", "The remaining notes are on the crystal's structure and ground state.", "A partly filled 5f shell has several states in r²SCAN, and a calculation can end in one that is up to 0.1 eV per atom above the lowest, with another gap and another ranking of the magnetic orders.", "r²SCAN puts the filled 5f levels of plutonium too high and the empty ones too low, so the real gap may be much wider than r²SCAN's, as it was by 1.5 to 2 eV in our tests of three dioxides.", "With spin–orbit coupling a gap in r²SCAN is usually too narrow, so it needn't be nearer the real one than the gap without.", "r²SCAN can choose the wrong magnetic order, or give one to a crystal that really has none."], "caution": "Some of these results are doubtful; see the notes after them.", "values": {"electron_mass_mₑ": 4.3, "electron_masses_by_direction_mₑ": {"along a": 2.7, "along b": 4.5, "normal to the ab plane": 9.5}, "electron_density_of_states_mass_mₑ": 4.1, "effective_density_of_conduction_states_at_300_K_per_cm3": 2.1e+20, "distance_to_the_next_conduction_band_of_its_spin_eV": 0.25, "hole_mass_mₑ": 25, "hole_masses_by_direction_mₑ": {"along b": 12, "at 4° from a": 35, "at 4° from the normal to the ab plane": "over 50"}, "hole_density_of_states_mass_mₑ": 13, "effective_density_of_valence_states_at_300_K_per_cm3": 1.2e+21, "distance_to_the_next_valence_band_of_its_spin_eV": 0.0}, "structure": {"cell": {"a": 6.307, "b": 3.671, "c": 6.552, "beta": 108.64}, "sites": [["K", "1a", 0, 0, 0], ["K", "1e", 0.5, 0.5, 0], ["La", "1f", 0, 0.5, 0.5], ["Pu", "1g", 0.5, 0, 0.5], ["O", "2m", 0.2374, 0, 0.6924], ["O", "2n", 0.277, 0.5, 0.3082]], "relaxed_in": "r²SCAN", "starting_structure": "a calculated one from the Alexandria database"}, "ground_state": {"method": "r²SCAN", "program": "dft", "energy_above_hull_meV_per_atom": 3, "magnetic_order": "antiferromagnetic", "kind_of_order_is_decided_in_this_method": false}, "notes_on_the_results": {"notes": ["Holes: 12.4 mₑ along b, 34.9 at 4° from a and 110 at 4° from the normal to the ab plane, with a harmonic mean of 25.4. Their density-of-states mass, with all bands and valleys, is 13.0 mₑ. At the edge's own wavevector, the next band of its spin lies 0.06 eV lower. Among the states within 0.1 eV of the edge, that vertical distance falls to zero.", "HSE06 puts a band edge in another valley, so the masses may differ from these.", "The gap of these bands, 0.98 eV, is well under HSE06's, 2.64, so their edges may be other states than the real ones, or have other shapes.", "The magnetic cell is twice as large as the crystal's primitive cell. That folds the bands, so the next band can be the same one, brought from another wavevector.", "The remaining notes are on the crystal's structure and ground state.", "The ground state's moments on plutonium are the spins alone, without the orbital moments that spin–orbit coupling brings. The real moments on plutonium, and their order, may be quite different, or they may vanish.", "The magnetic order is undecided, since the lowest states are too close to rank with confidence.", "The gap depends on the order: in r²SCAN and on the same k-points, another state, with a net moment of 5.0 μB per formula unit, has a gap that is 0.31 eV narrower."], "on_the_method": {"known_error": "We have no test on magnets or on bands as narrow as its electrons' and holes', whose masses depend strongly on the functional, and whose real carriers often hop as small polarons."}}, "run_times": {"this_property": ["r²SCAN single point with band energies, 4 runs (16 atoms, 5×5×5 k-mesh, spin-polarised): from 34 s to 2.3 min (both of those: bands at 320 k-points) on 16 vCPUs, summing to 5.1 min.", "BoltzTraP2, band interpolation and Boltzmann transport (16 atoms, 18 bands, 308 irreducible k-points): 5 s on 4 vCPUs (AMD EPYC).", "Together these used 82 vCPU-minutes."]}}